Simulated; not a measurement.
{"formula": "NaClO3", "space_group": "P2_13", "property": "the elastic constants, and the bulk, shear and Young's moduli", "method": {"name": "small strains, starting from the crystal as relaxed in BLYP", "program": "our DFT code", "run_in": "BLYP", "as_run": ["Our DFT code strained the relaxed crystal, in BLYP."], "in_general": "The cell is strained slightly along each independent direction, its atoms are relaxed, and the elastic constants are read from the stresses, in the ground state's own method and magnetic order. The moduli are Hill's means for a dense polycrystal at 0 K. They say how a perfect crystal gives at first, and nothing of when it yields or breaks. Our DFT code, VASP or ABINIT gives the forces and stresses, and our own scripts fit the constants to them. Outside our DFT code they also relax the atoms, and they correct VASP's stress for its cutoff."}, "notes": ["Our DFT code strained the relaxed crystal, in BLYP."], "structure": {"cell": {"a": 6.768}, "sites": [["Na", "4a", 0.0678, 0.0678, 0.0678], ["Cl", "4a", 0.4195, 0.4195, 0.4195], ["O", "12b", 0.0021, 0.1946, 0.404]], "relaxed_in": "BLYP", "starting_structure": "a measured one from the Crystallography Open Database"}, "values": {"bulk_modulus_in_GPa": 22, "shear_modulus_in_GPa": 12, "Young's_modulus_in_GPa": 31}, "notes_on_the_results": {"notes": ["Elastic constants in GPa (atoms relaxed under strains of about 1%): C₁₁ = 39.6, C₁₂ = 12.5, C₄₄ = 11.3.", "A polycrystal, by Hill's mean: bulk modulus 21.6 GPa, shear modulus 12.1 GPa, Young's modulus 30.6 GPa, Poisson's ratio 0.26."]}, "run_times": {"this_calculation": ["Our DFT code, BLYP relaxation in a fixed cell for the elastic constants, 2 runs (20 atoms, 54 k-points): 29 s (7 steps) and 30 s (10 steps) on 16 vCPUs (AMD EPYC).", "Our DFT code, BLYP relaxation in a fixed cell for the elastic constants (20 atoms, 54 k-points, 1 step): 4 s on 4 vCPUs (AMD EPYC).", "Together these used 16 vCPU-minutes."]}}